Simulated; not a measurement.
{"formula": "Cs9AlO4", "space_group": "I4/mcm", "property": "band gap", "method": {"name": "HSE06, without phonons or spin–orbit coupling", "program": "dft", "known_error": "In our tests HSE06 left no gap in two magnets that are measured to have one of about 1 eV or more."}, "notes": ["The calculation keeps the crystal's symmetry, so it could miss a gap that needs orbitals or charges to order, or atoms to pair."], "caution": "Some of these results are doubtful; see the notes after them.", "structure": {"cell": {"a": 15.483, "c": 12.271}, "sites": [["Cs", "4c", 0, 0, 0], ["Cs", "8h", 0.081, 0.581, 0], ["Cs", "8h", 0.3391, 0.8391, 0], ["Cs", "16j", 0.2754, 0, 0.25], ["Al", "4b", 0, 0.5, 0.25], ["O", "16l", 0.0662, 0.5662, 0.3364]], "relaxed_in": "r²SCAN+rVV10", "starting_structure": "a calculated one from the Materials Project"}, "values": {"band_gap_eV": 0.0}, "ground_state": {"method": "r²SCAN+rVV10", "program": "dft", "energy_above_hull_meV_per_atom": 0, "band_gap_eV": 0.0, "magnetic_order": "ferromagnetic", "kind_of_order_is_decided_in_this_method": false}, "notes_on_the_results": {"notes": ["Neither spin has a gap at the Fermi level in HSE06.", "HSE06's run for the gap ends with other moments than the ground state's: the net moment per formula unit goes from 0.87 to 1.63 μB.", "The remaining notes are on the crystal's structure and ground state.", "The magnetic order is undecided, since no order with opposed spins was tried. DFT often gives a metal weak moments that the real one lacks, so this one's may not be real."]}, "run_times": {"this_property": ["HSE06 single point with band energies (28 atoms, 2×2×2 k-mesh, bands at 3 k-points, spin-polarised): 26 min on 32 vCPUs (AMD EPYC)."]}}